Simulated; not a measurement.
{"formula": "Sr2MgNpO6", "space_group": "P2_1/c", "property": "refractive index and optical absorption", "method": {"name": "r²SCAN by independent particles, moved to HSE06's gap, without excitons, local fields, phonons or spin–orbit coupling", "program": "dft", "known_error": "We have no test on magnets, and in our tests on 54 other crystals with direct gaps over 1.2 eV, it missed the refractive index measured below the gap by 3% on average."}, "notes": ["In a magnet one shift for all transitions is crude, and those within an ion's own shell, which colour many such crystals, are missing. With Np, spin–orbit coupling could lower the edge by anything from almost nothing to about 1.2 eV, and no value from this spectrum is corrected for that. If p, d or f levels of Np form a band edge, spin–orbit coupling mixes them, which can brighten a weak or forbidden transition, though not one that parity forbids. r²SCAN misplaces the f levels of Np, so the transitions from or to them are unreliable.", "Spin–orbit coupling, which is left out, splits a partly filled f shell, and may change the gap and this spectrum markedly.", "The onsets share the error of HSE06's gap. We have no test on such magnets, and in our tests on four magnetic dioxides of actinides HSE06 missed the measured gap by 0.3 eV on average.", "Coordinates of k are in the reciprocal axes of the conventional cell.", "The remaining notes are on the crystal's structure and ground state.", "A partly filled 5f shell has several states in r²SCAN, and a calculation can end in one that is up to 0.1 eV per atom above the lowest, with another gap and another ranking of the magnetic orders.", "The ground state's moments on neptunium are the spins alone, without the orbital moments that spin–orbit coupling brings. The real moments on neptunium, and their order, may be quite different, or they may vanish.", "r²SCAN puts the filled 5f levels of neptunium too high and the empty ones too low, so the real gap may be much wider than r²SCAN's, as it was by 1.5 to 2 eV in our tests of three dioxides.", "With spin–orbit coupling a gap in r²SCAN is usually too narrow, so it needn't be nearer the real one than the gap without.", "r²SCAN can choose the wrong magnetic order, or give one to a crystal that really has none."], "caution": "The crystal's structure or ground state is in some doubt; see the notes after the results.", "structure": {"cell": {"a": 5.77, "b": 5.787, "c": 9.975, "beta": 125.24}, "sites": [["Sr", "4e", 0.2427, 0.0303, 0.7489], ["Mg", "2a", 0, 0, 0], ["Np", "2d", 0.5, 0, 0.5], ["O", "4e", 0.1827, 0.2133, 0.4642], ["O", "4e", 0.249, 0.7185, 0.462], ["O", "4e", 0.3229, 0.0157, 0.2524]], "relaxed_in": "r²SCAN", "starting_structure": "a calculated one from the Alexandria database"}, "values": {"refractive_index_at_long_wavelengths": 1.96, "electronic_permittivity": 3.83, "refractive_index_at_589_nm": 2.0, "refractive_index_at_589_nm_by_polarisation": {"along b": 1.99, "at 15° from c": 1.99, "at 20° from a": 2.01}, "birefringence_at_long_wavelengths": 0.012, "birefringence_at_589_nm": 0.013, "abbe_number": 35, "onset_of_direct_absorption_at_1_per_μm_eV": 4.99, "onset_above_band_gap_eV": 0.71, "onset_of_direct_absorption_at_10_per_μm_eV": 5.07, "direct_absorption_at_589_nm_per_μm": 0, "efficiency_of_an_ideal_solar_cell_0.5_μm_thick_by_direct_absorption_percent": 0.0}, "ground_state": {"method": "r²SCAN", "program": "dft", "energy_above_hull_meV_per_atom": 0, "magnetic_order": "antiferromagnetic", "kind_of_order_is_decided_in_this_method": false}, "notes_on_the_results": {"notes": ["Every transition is moved up by 1.93 eV, which makes the least direct gap 4.28 eV, as in HSE06. That is also its band gap, to within 0.02 eV.", "The transition across r²SCAN's least direct gap, at the zone-boundary point k = (0.5, 0, 0), is forbidden or nearly so: its Kane energy 2|p|²/m is under 0.01 eV. No transition at that point up to 3.0 eV higher has a mean Kane energy of 1 eV.", "Direct absorption that is under 1 per μm, but can still matter in a thick piece, begins at the least direct gap of 4.28 eV.", "The polarisations' onsets lie close together: their spread, from where one reaches 1 per μm to where all do, is 0.02 eV.", "Up to 11 eV, the mean ε₂, smoothed by 0.1 eV, has peaks of 3.0 at 5.6 eV and 4.5 at 7.4 eV.", "The remaining notes are on the crystal's structure and ground state.", "The magnetic order is undecided, since the lowest states are too close to rank with confidence."]}, "run_times": {"this_property": ["HSE06 single point with band energies, 2 runs (20 atoms, 36 k-points, bands at 6 k-points, spin-polarised): 8.1 to 11 min each on 16 vCPUs (Intel Xeon).", "PBEsol+U single point, 2 runs (20 atoms, 8 k-points, spin-polarised): 17 to 26 s each on 4 vCPUs (Intel Xeon).", "PBEsol+U search for the lowest filling of the orbitals (20 atoms, 8 k-points, spin-polarised, light settings): 22 s on 4 vCPUs (Intel Xeon).", "r²SCAN single point with independent-particle optics, 2 runs (20 atoms, 150 k-points, spin-polarised): 1.9 min (1 k-point for the optics, 73 empty bands) and 30 min (103 empty bands, k·p interpolation between the k-points) on 16 vCPUs (Intel Xeon).", "Together these used 14 vCPU-hours."]}}